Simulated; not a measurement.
{"title": "SnH₄(g) + H* → SnH₃* + H₂(g), at a surface Ge atom next to Si on H-covered Si(001)-2×1", "sort": "exchange with a surface group", "process": "epitaxy on Si from the vapour, or its doping, pretreatment or contamination", "equation": "SnH₄(g) + H* → SnH₃* + H₂(g)", "surface": "H-covered Si(001)-2×1: rows of dimers, eight to a cell. Each dangling bond bears H. The site is the two atoms of one dimer (Ge and Si), which each bear H. The step takes place at the first of those two atoms. In the equation, * marks a group on the surface.", "molecules": ["stannane"], "series": [{"series": "exchange with a surface group, as the reaction changes (crystal: Si; face: (001)-2×1; cover of the other sites: H; at a surface Ge atom next to Si)", "what_changes": "the reaction", "here": "SnH₄(g) + H* → SnH₃* + H₂(g)"}, {"series": "exchange with a surface group, as the site's atoms change (reaction: SnH₄(g) + H* → SnH₃* + H₂(g); crystal: Si; face: (001)-2×1; cover of the other sites: H)", "what_changes": "the site's atoms", "here": "at a surface Ge atom next to Si"}], "method": {"slab": "The slab has 7 atomic layers, and was built at the bulk's r²SCAN+rVV10 lattice constants. Its lowest two layers are held, as is the underside's ending of H. The top's reconstruction and cover were chosen, and weren't tested against others. For this record DFT relaxed all but the 64 held atoms of the slab's 160 (GeSi₁₁₁H₄₈), in a periodic cell of 15.37 by 15.37 Å at 90° (2.36 nm²) that is 30 Å high.", "dft": "Plane-wave PAW DFT in our DFT code, with a cutoff of 510 eV (around which the plane waves fade out), the single k-point (0.25, 0.25), Gaussian smearing of 0.02 eV and a dipole correction. Each gas is one molecule in a box, at the same cutoff. Structures were converged on r²SCAN+rVV10's own forces, to 0.03 eV/Å unless a doubt says otherwise, by our optimiser, in which a learned potential only chooses the next point. Each energy is then a single point with a search for lower electronic states, magnetic ones included. The values in HSE06-D3(BJ), rev-vdW-DF2, RPBE and ωB97M-V are such single points on r²SCAN+rVV10's structures, and not those methods' own minima or saddles. RPBE has no dispersion term, so can put a state that dispersion binds, as it does a large adsorbed molecule, far too high.", "search": "Paths were searched with the potential PET-MAD (PET-MAD-S 1.6, learned from r²SCAN without spin), with D3(BJ) added. From 2 choices of reacting atoms it relaxed 112 poses with the bonds half made, tried to climb from 19 of them to saddles, and drove the bonds from 10 other starts, and found 8 paths, repeats included. The choices were of these sorts: the two bonds swap partners; the molecule's Sn atom gives one of its own H atoms to the leaving group, and takes the surface's. 2 of the lowest paths were then tried in DFT. The record gives one that runs downhill from the gas if there is one, and otherwise the lowest, preferring those without side reactions. Each saddle has a negative curvature in DFT, and was followed down on both sides. A lower path, or another reaction altogether, may exist. Any barrier between the gas and the path's start wasn't searched for in DFT.", "clusters": "A value “on a cluster” is the slab's in ωB97M-V, plus the named method's less ωB97M-V's on H16GeSi4Sn, which is cut from each structure around the reacting atoms, with H on its 9 cut bonds. A gas is its own cluster. Those runs are our DFT code's, all-electron and scalar-relativistic, with the functionals in x2c-TZVPPall with added diffuse functions, and with no counterpoise correction. CCSD(T) is on restricted Hartree–Fock orbitals, with a frozen core and frozen natural orbitals, in x2c-TZVPPall, and MP2 adds the step to x2c-QZVPPall with diffuse functions, without extrapolating. Whatever the cluster leaves out, such as most of a molecule's binding by dispersion, stays the hybrid's. As a test of the cut, the change from r²SCAN+rVV10 to ωB97M-V in the barrier differs by 0.02 eV between cluster and slab, or 1% of that value.", "zero_point_terms": "They are harmonic, from the vibrations of 11 atoms at and around the reacting bonds, with all the others held. Each is for r²SCAN+rVV10's own states, and needn't suit a method whose value is between others.", "warnings": "The optimiser's points go through the program's interface for dynamics, which can warn of a trajectory's energy whenever the search jumps to an unrelated structure. A real change of electronic state at a given structure shows against its single point, and is then listed as a doubt."}, "known_errors": ["This sort of step hasn't been checked against measurements. Where 17 of our saddles' energies from the gas were set against experiments, mostly for small molecules on silicon and metals, r²SCAN+rVV10 was off by 0.38 eV on average (70% of their mean size), and too low in 16. On the same structures the error was 0.30 eV (55%) in rev-vdW-DF2, 0.28 eV (51%) in RPBE.", "In 94 random steps of this kind, a second search with two to four times the tries found a path more than 0.1 eV lower, or one with no barrier, in 6, where barriers averaged 1.0 eV. Six slower ones hadn't ended, and neither search can find a mechanism that wasn't among its routes.", "On our structures, mostly of non-metals, VASP's single points repeated 133 of r²SCAN+rVV10's barriers to 0.008 eV on average (1% of their mean size), and 159 reaction energies to 0.012 eV (1%). A finer k-mesh moved such values by under 0.01 eV on average (under 1%), and by 0.17 eV at most.", "Energies are electronic ones, extrapolated to no smearing, with no zero-point, thermal or entropy terms and no spin–orbit coupling. They hold for this slab and coverage, and the slab's size wasn't varied for this case."], "reacting_bonds": {"site_and_mechanism": "the two bonds swap partners", "bonds_to_form": ["Sn161–Ge11", "H162–H159"], "bonds_to_break": ["Sn161–H162", "Ge11–H159"]}, "outcome": "One saddle was found on the path.", "values": [{"quantity": "barrier", "definition": "The energy of the saddle less that of the path's start.", "eV": {"r²SCAN+rVV10": 1.8, "CCSD(T) on a cluster": 2.19, "HSE06-D3(BJ)": 1.82, "rev-vdW-DF2": 1.61, "RPBE": 1.69, "ωB97M-V": 2.2}, "agreement": "The slab's 4 methods with dispersion span 0.59 eV, or 33% of r²SCAN+rVV10's value.", "zero_point_term_to_add_eV": {"r²SCAN+rVV10": -0.01}}, {"quantity": "saddle's energy from the gas", "definition": "The energy of the saddle less that of the reactants apart. It's negative where the saddle lies below the gas's level.", "eV": {"r²SCAN+rVV10": 1.58, "CCSD(T) on a cluster": 1.88, "HSE06-D3(BJ)": 1.46, "rev-vdW-DF2": 1.39, "RPBE": 1.89, "ωB97M-V": 1.89}, "agreement": "The slab's 4 methods with dispersion agree on the sign, and span 0.50 eV, or 32% of r²SCAN+rVV10's value. RPBE, without dispersion, has the same sign as r²SCAN+rVV10.", "zero_point_term_to_add_eV": {"r²SCAN+rVV10": 0.03}}, {"quantity": "reverse barrier", "definition": "The energy of the saddle less that of the path's end.", "eV": {"r²SCAN+rVV10": 2.27, "CCSD(T) on a cluster": 2.64, "HSE06-D3(BJ)": 2.3, "rev-vdW-DF2": 2.11, "RPBE": 2.15, "ωB97M-V": 2.59}, "agreement": "The slab's 4 methods with dispersion span 0.48 eV, or 21% of r²SCAN+rVV10's value.", "zero_point_term_to_add_eV": {"r²SCAN+rVV10": 0.02}}, {"quantity": "largest rise", "definition": "Each method's own largest rise from one state to a later one, between the reactants and the products, among the states that it calculated. In r²SCAN+rVV10 it's from the path's start to the saddle.", "eV": {"r²SCAN+rVV10": 1.8, "CCSD(T) on a cluster": 2.19, "HSE06-D3(BJ)": 1.82, "rev-vdW-DF2": 1.61, "RPBE": 1.89, "ωB97M-V": 2.2}, "agreement": "The slab's 4 methods with dispersion span 0.59 eV, or 33% of r²SCAN+rVV10's value.", "zero_point_term_to_add_eV": {"r²SCAN+rVV10": -0.01}}, {"quantity": "adsorption energy", "definition": "The energy of the path's start less that of the reactants apart. It's negative where the gas binds, before it reacts. Only places near the reacting sites were searched.", "eV": {"r²SCAN+rVV10": -0.22, "CCSD(T) on a cluster": -0.3, "HSE06-D3(BJ)": -0.36, "rev-vdW-DF2": -0.22, "RPBE": 0.2, "ωB97M-V": -0.31}, "agreement": "The slab's 4 methods with dispersion agree on the sign, and span 0.14 eV, or 64% of r²SCAN+rVV10's value. RPBE, without dispersion, has the opposite sign to r²SCAN+rVV10.", "zero_point_term_to_add_eV": {"r²SCAN+rVV10": 0.03}}, {"quantity": "reaction energy", "definition": "The energy of the products apart less that of the reactants apart. It's negative where the step releases energy. The surface after was relaxed from this path's end, and may not be in its lowest form.", "eV": {"r²SCAN+rVV10": -0.65, "CCSD(T) on a cluster": -0.68, "HSE06-D3(BJ)": -0.78, "rev-vdW-DF2": -0.69, "RPBE": -0.41, "ωB97M-V": -0.61}, "agreement": "The slab's 4 methods with dispersion agree on the sign, and span 0.17 eV, or 26% of r²SCAN+rVV10's value. RPBE, without dispersion, has the same sign as r²SCAN+rVV10.", "zero_point_term_to_add_eV": {"r²SCAN+rVV10": -0.08}}, {"quantity": "reaction energy before anything leaves", "definition": "The energy of the path's end less that of the reactants apart.", "eV": {"r²SCAN+rVV10": -0.69, "CCSD(T) on a cluster": -0.76, "HSE06-D3(BJ)": -0.84, "rev-vdW-DF2": -0.71, "RPBE": -0.26, "ωB97M-V": -0.7}, "agreement": "The slab's 4 methods with dispersion agree on the sign, and span 0.15 eV, or 22% of r²SCAN+rVV10's value. RPBE, without dispersion, has the same sign as r²SCAN+rVV10.", "zero_point_term_to_add_eV": {"r²SCAN+rVV10": 0.0}}, {"quantity": "desorption energy of what leaves", "definition": "The energy of the products apart less that of the path's end. It includes the surface's relaxation afterwards, and no barrier to it was searched for.", "eV": {"r²SCAN+rVV10": 0.04, "CCSD(T) on a cluster": 0.07, "HSE06-D3(BJ)": 0.07, "rev-vdW-DF2": 0.03, "RPBE": -0.15, "ωB97M-V": 0.09}, "agreement": "The slab's 4 methods with dispersion agree on the sign, and span 0.06 eV. RPBE, without dispersion, has the opposite sign to r²SCAN+rVV10.", "zero_point_term_to_add_eV": {"r²SCAN+rVV10": -0.08}}], "rate_constants": {"about": "log₁₀ of rates in s⁻¹ over one saddle at one site, by harmonic transition-state theory. Each takes its method's energies, and r²SCAN+rVV10's quantum vibrations of the atoms that the zero-point terms cover, with those under 50 cm⁻¹ raised to that. The spread is that of the methods with dispersion. It isn't the whole error, since tunnelling, other paths, anharmonic motion and the other atoms' entropy are left out. None is given where a barrier is too low for the theory, or from a molecule that the method binds by under 3kT. They haven't been checked against measurements, and aren't rates of growth or etching.", "tables": [{"of": "From the gas over the saddle. It's for a free site and an ideal gas at 1 Torr, and holds while adsorbed molecules mostly desorb again. None is given where they would mostly fill the site.", "rates": [{"celsius": 400, "log10_per_second": {"r²SCAN+rVV10": -9.5, "CCSD(T) on a cluster": -11.8, "HSE06-D3(BJ)": -8.6, "rev-vdW-DF2": -8.1, "RPBE": -11.8, "ωB97M-V": -11.8}, "spread_in_decades": 3.7}, {"celsius": 600, "log10_per_second": {"r²SCAN+rVV10": -6.5, "CCSD(T) on a cluster": -8.3, "HSE06-D3(BJ)": -5.8, "rev-vdW-DF2": -5.5, "RPBE": -8.3, "ωB97M-V": -8.3}, "spread_in_decades": 2.8}, {"celsius": 800, "log10_per_second": {"r²SCAN+rVV10": -4.6, "CCSD(T) on a cluster": -6.1, "HSE06-D3(BJ)": -4.1, "rev-vdW-DF2": -3.8, "RPBE": -6.1, "ωB97M-V": -6.1}, "spread_in_decades": 2.3}, {"celsius": 1000, "log10_per_second": {"r²SCAN+rVV10": -3.3, "CCSD(T) on a cluster": -4.5, "HSE06-D3(BJ)": -2.8, "rev-vdW-DF2": -2.6, "RPBE": -4.6, "ωB97M-V": -4.5}, "spread_in_decades": 1.9}]}, {"of": "From the path's start over the saddle. The molecule can desorb instead, so this doesn't rank gases by how readily they react.", "rates": [{"celsius": 400, "log10_per_second": {"r²SCAN+rVV10": -1.2, "CCSD(T) on a cluster": -4.1, "HSE06-D3(BJ)": -1.3, "rev-vdW-DF2": 0.3, "RPBE": null, "ωB97M-V": -4.2}, "spread_in_decades": 4.5}, {"celsius": 600, "log10_per_second": {"r²SCAN+rVV10": null, "CCSD(T) on a cluster": -0.3, "HSE06-D3(BJ)": 1.8, "rev-vdW-DF2": null, "RPBE": null, "ωB97M-V": -0.4}}, {"celsius": 800, "log10_per_second": {"r²SCAN+rVV10": null, "CCSD(T) on a cluster": null, "HSE06-D3(BJ)": 3.8, "rev-vdW-DF2": null, "RPBE": null, "ωB97M-V": 2.0}}]}]}, "states": {"about": "All of these are r²SCAN+rVV10's, unless a key names another method. An atom's number is its place in the cell, and a bonded neighbour is any atom within about 1.3 times the sum of the covalent radii, which at a saddle can be a mere contact. Energies count from the surface before the step, with any arriving gas far away. An imaginary wavenumber is from DFT's curvature along a direction that the optimiser's model gave, so its size is a lower limit. Stiff vibrations are the harmonic ones above 1300 cm⁻¹, of the atoms around the reacting bonds alone. Bader's charges are left out where their basins were doubtful, and on a slab with covalent bonds between like atoms, where their signs can mislead. Löwdin's are on another scale, and are too positive by the electrons that their orbitals miss, as their mean shows. A slab's gap and edges are those of the whole thin slab at its k-points, surface states and underside included, so they aren't the material's own. Those points omit Γ, so they can overstate even the slab's gap, and serve only to compare states. Where a molecule has no bound empty level, its LUMO is a state of its box. The dipole is the whole cell's, and is positive where its positive end is on top.", "in_order": [{"state": "the surface before the step", "is": "a minimum", "lengths_Å": {"Ge11–H159": 1.54}, "stiff_vibrations_per_cm": [2064, 2160], "bonded_neighbours_Å": {"Ge11": "H159 1.54, Si23 2.39, Si27 2.39, Si12 2.45", "H159": "Ge11 1.54"}, "loewdin_charges_e": {"Ge11": 0.03, "H159": -0.01, "mean of all atoms": 0.04}, "gap_eV": {"r²SCAN+rVV10": 1.98, "HSE06-D3(BJ)": 2.44}, "band_edges_from_the_vacuum_eV": {"r²SCAN+rVV10": {"highest_filled": -5.37, "lowest_empty": -3.39}, "HSE06-D3(BJ)": {"highest_filled": -5.62, "lowest_empty": -3.18}}, "dipole_e_Å": 0.21}, {"state": "the arriving gas", "is": "a molecule of SnH₄", "lengths_Å": {"Sn161–H162": 1.7}, "stiff_vibrations_per_cm": [1944, 1950, 1950, 1950], "bonded_neighbours_Å": {"Sn161": "H162 1.70, H164 1.70, H165 1.71, H163 1.71", "H162": "Sn161 1.70"}, "loewdin_charges_e": {"Sn161": 0.6, "H162": -0.1, "mean of all atoms": 0.04}, "homo_lumo_gap_eV": {"r²SCAN+rVV10": 7.91, "HSE06-D3(BJ)": 8.1}}, {"state": "the path's start", "is": "a minimum", "energy_eV": -0.22, "lengths_Å": {"Sn161–Ge11": 4.69, "H162–H159": 2.91, "Sn161–H162": 1.71, "Ge11–H159": 1.54}, "stiff_vibrations_per_cm": [1913, 1932, 1938, 1943, 2067, 2160], "bonded_neighbours_Å": {"Ge11": "H159 1.54, Si23 2.39, Si27 2.39, Si12 2.45", "H159": "Ge11 1.54", "Sn161": "H165 1.71, H163 1.71, H164 1.71, H162 1.71", "H162": "Sn161 1.71"}, "loewdin_charges_e": {"Ge11": 0.03, "H159": -0.02, "Sn161": 0.57, "H162": -0.13, "mean of all atoms": 0.04}, "gap_eV": {"r²SCAN+rVV10": 1.98, "HSE06-D3(BJ)": 2.44}, "dipole_e_Å": 0.21}, {"state": "the saddle", "is": "a saddle", "energy_eV": 1.58, "lengths_Å": {"Sn161–Ge11": 3.56, "H162–H159": 0.82, "Sn161–H162": 2.27, "Ge11–H159": 2.26}, "angles_deg": {"H162–Sn161–Ge11": 58, "H159–Ge11–Sn161": 44, "Sn161–H162–H159": 97, "Ge11–H159–H162": 161}, "imaginary_wavenumber_per_cm": 273, "stiff_vibrations_per_cm": [1890, 1966, 2004, 2134, 3016], "bonded_neighbours_Å": {"Ge11": "Si23 2.42, Si27 2.44, Si12 2.49", "H159": "H162 0.82", "Sn161": "H164 1.69, H165 1.69, H163 1.71, H157 2.03", "H162": "H159 0.82"}, "loewdin_charges_e": {"Ge11": -0.26, "H159": 0.06, "Sn161": 0.75, "H162": -0.03, "mean of all atoms": 0.04}, "gap_eV": {"r²SCAN+rVV10": 1.67, "HSE06-D3(BJ)": 2.03}, "dipole_e_Å": 0.64, "other_bonds_since_the_reactants": "H157–Sn161 formed"}, {"state": "the path's end", "is": "a minimum", "energy_eV": -0.69, "lengths_Å": {"Sn161–Ge11": 2.6, "H162–H159": 0.75, "Sn161–H162": 3.25, "Ge11–H159": 3.71}, "stiff_vibrations_per_cm": [1900, 1912, 1918, 2151, 4365], "bonded_neighbours_Å": {"Ge11": "Si27 2.40, Si23 2.40, Si12 2.45, Sn161 2.60", "H159": "H162 0.75", "Sn161": "H164 1.71, H165 1.71, H163 1.71, Ge11 2.60", "H162": "H159 0.75"}, "loewdin_charges_e": {"Ge11": -0.14, "H159": 0.03, "Sn161": 0.5, "H162": 0.03, "mean of all atoms": 0.04}, "gap_eV": {"r²SCAN+rVV10": 1.98, "HSE06-D3(BJ)": 2.44}, "dipole_e_Å": 0.2}, {"state": "the surface after the step", "is": "a minimum", "lengths_Å": {"Sn161–Ge11": 2.6}, "stiff_vibrations_per_cm": [1904, 1915, 1917, 2153], "bonded_neighbours_Å": {"Ge11": "Si27 2.40, Si23 2.40, Si12 2.45, Sn161 2.60", "Sn161": "H164 1.71, H163 1.71, H165 1.71, Ge11 2.60"}, "loewdin_charges_e": {"Ge11": -0.14, "Sn161": 0.5, "mean of all atoms": 0.04}, "gap_eV": {"r²SCAN+rVV10": 1.98, "HSE06-D3(BJ)": 2.44}, "band_edges_from_the_vacuum_eV": {"r²SCAN+rVV10": {"highest_filled": -5.38, "lowest_empty": -3.4}, "HSE06-D3(BJ)": {"highest_filled": -5.63, "lowest_empty": -3.19}}, "dipole_e_Å": 0.2}, {"state": "the leaving gas", "is": "a molecule of H₂", "lengths_Å": {"H162–H159": 0.74}, "stiff_vibrations_per_cm": [4428], "bonded_neighbours_Å": {"H159": "H162 0.74", "H162": "H159 0.74"}, "loewdin_charges_e": {"H159": 0.04, "H162": 0.04, "mean of all atoms": 0.04}, "homo_lumo_gap_eV": {"r²SCAN+rVV10": 10.91, "HSE06-D3(BJ)": 11.48}}]}, "structures": {"about": "Positions in Å of the reacting groups and the atoms that hold them, with the vacuum along +z. The slab is periodic in its plane, so two bonded atoms may be printed a cell apart. The minima and saddles are r²SCAN+rVV10's.", "the path's start": "Ge11 8.41 7.68 15.03; Si12 10.86 7.69 14.99; Si23 7.80 5.74 13.77; Si27 7.79 9.63 13.78; H157 7.93 11.57 16.39; H159 7.87 7.66 16.47; Sn161 5.77 10.17 18.01; H162 5.78 9.69 16.36; H163 4.39 9.53 18.77; H164 7.18 9.58 18.77; H165 5.73 11.87 18.10", "the saddle": "Ge11 8.30 7.65 15.27; Si12 10.77 7.68 15.02; Si23 7.80 5.80 13.78; Si27 7.80 9.51 13.77; H157 7.85 11.63 16.29; H159 7.41 7.68 17.35; Sn161 7.33 10.16 17.59; H162 7.13 7.95 18.07; H163 6.96 11.27 18.84; H164 8.91 9.59 17.52; H165 6.04 9.70 16.60", "the path's end": "Ge11 8.40 7.70 15.04; Si12 10.85 7.69 14.98; Si23 7.79 5.75 13.78; Si27 7.80 9.63 13.75; H157 7.86 11.53 16.38; H159 5.96 5.37 16.58; Sn161 7.72 7.93 17.54; H162 5.39 5.86 16.62; H163 8.74 9.12 18.24; H164 7.95 6.46 18.38; H165 6.09 8.44 17.72"}, "run_times": ["relaxations with the learned potential PET-MAD and D3(BJ) (160 atoms): 20 s on 8 vCPUs (Intel Xeon).", "search for the step's paths with the learned potential PET-MAD and D3(BJ) (165 atoms): 3,454 s on 16 vCPUs (Intel Xeon).", "r²SCAN+rVV10 relaxation in our DFT code, with the learned potential PET-MAD choosing the steps, 5 runs (160 to 165 atoms): 86 to 243 s each on 16 vCPUs (AMD EPYC).", "r²SCAN+rVV10 single point in our DFT code, with a search for lower electronic states, 8 runs (160 to 165 atoms): 149 to 238 s each on 16 vCPUs (AMD EPYC, Intel Xeon).", "r²SCAN+rVV10 relaxation of a molecule in our DFT code, with the learned potential PET-MAD choosing the steps, 2 runs (2 to 5 atoms): 16 to 25 s each on 8 vCPUs (AMD EPYC).", "r²SCAN+rVV10 single point of a molecule in our DFT code, with a search for lower electronic states, 2 runs (2 to 5 atoms): 17 to 24 s each on 8 vCPUs (AMD EPYC).", "r²SCAN+rVV10 search for saddles and their ends in our DFT code, with the learned potential PET-MAD choosing the steps (165 atoms): 2,240 s on 16 vCPUs (AMD EPYC).", "rev-vdW-DF2 single point of a molecule in our DFT code, with a search for lower electronic states, 2 runs (2 to 5 atoms): 12 to 17 s each on 8 vCPUs (AMD EPYC).", "RPBE single point of a molecule in our DFT code, with a search for lower electronic states, 2 runs (2 to 5 atoms): 8 to 9 s each on 8 vCPUs (AMD EPYC).", "HSE06-D3(BJ) single point of a molecule in our DFT code, with a search for lower electronic states, 2 runs (2 to 5 atoms): 15 s each on 8 vCPUs (AMD EPYC).", "ωB97M-V single point of a molecule in our DFT code, with a search for lower electronic states, 2 runs (2 to 5 atoms): 42 to 65 s each on 8 vCPUs (AMD EPYC).", "rev-vdW-DF2 single point in our DFT code, with a search for lower electronic states (160 atoms): 102 s on 16 vCPUs (AMD EPYC).", "RPBE single point in our DFT code, with a search for lower electronic states (160 atoms): 101 s on 16 vCPUs (AMD EPYC).", "HSE06-D3(BJ) single point in our DFT code, with a search for lower electronic states (160 atoms): 24 s on one H200.", "ωB97M-V single point in our DFT code, with a search for lower electronic states (160 atoms): 87 s on one H200.", "rev-vdW-DF2 single points on 4 structures in our DFT code, with a search for lower electronic states (165 atoms): 524 s on 16 vCPUs (AMD EPYC).", "RPBE single points on 4 structures in our DFT code, with a search for lower electronic states (165 atoms): 383 s on 16 vCPUs (AMD EPYC).", "HSE06-D3(BJ) single points on 4 structures in our DFT code, with a search for lower electronic states (165 atoms): 86 s on one H200.", "ωB97M-V single points on 4 structures in our DFT code, with a search for lower electronic states (165 atoms): 368 s on one H200.", "r²SCAN+rVV10 force constants by finite differences in our DFT code, 5 runs (160 to 165 atoms): 784 to 1,528 s each on 16 vCPUs (AMD EPYC).", "r²SCAN+rVV10 force constants by finite differences in our DFT code, 2 runs (2 to 5 atoms): 38 to 55 s each on 8 vCPUs (AMD EPYC).", "single points of a molecule or a capped cluster in HSE06-D3(BJ), ωB97M-V, r²SCAN+rVV10, in a triple-zeta basis, in our DFT code, 7 runs (2 to 22 atoms): 3 to 29 s each on 8 vCPUs (AMD EPYC).", "CCSD(T) of a molecule or a capped cluster in a triple-zeta basis, with MP2 in a quadruple-zeta one, in our DFT code, 5 runs (17 to 22 atoms): 65 to 201 s each on 16 vCPUs (AMD EPYC, Intel Xeon).", "CCSD(T) of a molecule or a capped cluster in a triple-zeta basis, with MP2 in a quadruple-zeta one, in our DFT code, 2 runs (2 to 5 atoms): 5 to 9 s each on 8 vCPUs (AMD EPYC)."]}